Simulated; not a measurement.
{"formula": "YAgIn", "space_group": "P-6m2", "property": "optical response and colour of a metal", "method": {"name": "r²SCAN", "program": "dft", "known_error": "In our tests on 21 metals, its reflectance near 633 nm missed the measured one by 4 percentage points in the median, but by 19 to 28 in copper, TiN and AuAl₂, and in an earlier test by 38 in VN."}, "notes": ["The spectrum is that of independent particles, without local fields or spin–orbit coupling. The free electrons' damping isn't calculated, but taken as 0.1 eV. The transitions between bands are smeared by 0.1 eV, and their lifetimes, which would smooth peaks and dips, are left out.", "A reflectance is a flat surface's at normal incidence, and the colour is that of its mirror reflection in daylight. They and ε are means over polarisations. The film is free-standing and has that mean ε, and the sunlight is AM1.5G. The sphere is far smaller than the wavelength, and a value for a range is a mean over photon energy. The dip is the lowest clear local minimum from 390 to 750 nm, and its place is only rough.", "r²SCAN puts the filled d bands of Ag too high, so any transitions from them begin too low, in a true metal by some tenths of an eV.", "The lowest plasmon is taken as the first energy at which ε₁ rises through zero with an ε₂ under 2, or under 5 if that zero is sharp. The strongest peak of energy loss can lie far higher."], "structure": {"cell": {"a": 4.799, "c": 3.545}, "sites": [["Y", "1a", 0, 0, 0], ["Ag", "1d", "1/3", "2/3", 0.5], ["In", "1f", "2/3", "1/3", 0.5]], "relaxed_in": "r²SCAN", "starting_structure": "a calculated one from the Alexandria database"}, "values": {"unscreened_plasma_energy_of_free_electrons_eV": 4.8, "least_unscreened_plasma_energy_over_polarisations_eV": 3.93, "polarisation_of_plasmon_and_onset": "along c", "lowest_plasmon_eV": 7.15, "interband_onset_eV": null, "reflectance_percent": {"450 nm": 37, "550 nm": 50, "633 nm": 55, "650 nm": 55}, "permittivity_at_633_nm": {"ε1": -3.8, "ε2": 16}, "dip_in_reflectance": {"wavelength_nm": 460, "reflectance_percent": 37}, "interband_ε2": {"0.5 eV": 11, "0.75 eV": 14, "1 eV": 24, "1.25 eV": 22, "1.5 eV": 19, "2 eV": 15, "3 eV": 10, "5 eV": 8.2}, "plasmonic_quality_−ε1/ε2_at_633_nm": 0.24, "colour_CIELAB": {"L*": 76, "a*": 4, "b*": 13, "C*": 14}, "sunlight_absorbed_by_an_opaque_piece_percent": 45, "daylight_through_a_10_nm_film_percent": 38, "width_of_hyperbolic_range_eV": 0.0, "absorption_of_a_small_sphere_in_water_um2_per_um3": {"400 to 700 nm": 21, "700 to 1350 nm": 7.0}, "mean_interband_ε2_from_800_to_2500_nm": 19}, "ground_state": {"method": "r²SCAN", "program": "dft", "energy_above_hull_meV_per_atom": 12, "magnetic_order": "none"}, "notes_on_the_results": {"notes": ["The free electrons' plasma energy is 4.80 eV (3.9 across c and 6.2 along c). The plasmon is given for light polarised along c, where the crystal conducts best. That polarisation's ε₁ first rises through zero at 1.59 eV, but with an ε₂ of 15 that is too damped to count as a plasmon. The lowest zero that is sharp, or has little loss, is the plasmon at 7.15 eV. By axis, the lowest plasmons are: none under 8 eV (a zero at 0.67 eV is too damped) across c and 7.15 eV (a zero at 1.59 eV is too damped) along c.", "Up to 8 eV, the mean ε₂ of the transitions between bands has local peaks of 24 at 1.0 eV, 11 at 3.3 eV and 3.7 at 7.5 eV. For light polarised along c, the ε₂ of the transitions between bands is already over 1 at 0.3 eV, the lowest energy that is looked at, so no onset is given. A clear window, in which it stays under 1 just above the plasmon, is looked for only where the plasmon lies under 5 eV.", "At 633 nm, depending on the polarisation, it reflects 53% across c and 58% along c, a contrast of 5 points.", "Between 0.5 and 5 eV, a small sphere of it in water absorbs with its most prominent peak at 2.39 eV, where its cross-section for each volume is 27 μm² per μm³ and ε is −3.6 + 9.5i for the polarisation that absorbs most. By 5 eV that cross-section has risen further, to 64. The sphere's plasmon needs ε₁ near −3.5 and a small ε₂.", "From 2.39 eV to 4.18 eV, ε₁ is negative for one polarisation and positive for another, and that is the widest of several such stretches. But to count as hyperbolic it has to be larger in size than ε₂ in both, and no such range is 0.05 eV wide. Within that stretch it comes nearest at 2.53 eV, where ε is 1.7 + 7.8i across c and −2.2 + 9.7i along c.", "The remaining notes are on the crystal's structure and ground state.", "The crystal lies 12 meV per atom above another structure of this formula, one built by analogy with a form of YAuIn, in space group P-62m."]}, "run_times": {"this_property": ["r²SCAN single point with independent-particle optics (3 atoms, 972 k-points, 49 bands, k·p interpolation between the k-points): 54 s on 4 vCPUs (Intel Xeon)."]}}